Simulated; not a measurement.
{"formula": "TaV3Ru4", "space_group": "R-3m", "property": "magnetocrystalline anisotropy and orbital moments", "method": {"name": "r²SCAN with spin–orbit coupling, in the projected form, by second variation, summed by tetrahedra", "program": "dft", "known_error": "On 20 ferromagnetic metals in our tests, given their measured structures and orders, it had the measured easy direction for 16 and the anisotropy constant within a factor of two for 10, but another order can reverse its sign. r²SCAN has no unique form for spins that can tilt. On 60 random magnets with small cells, in the DFT code but with smearing, older PAW data and coarser k-meshes, the spin–orbit part in its multicollinear form, which we trust less, differed from the projected form's by a median of 21%, and had the other sign for 6. In the projected form, second variation came within 10% of self-consistent runs for 56 of the 58 of those that had both."}, "notes": ["With so heavy an element, second variation can be a third off a self-consistent result.", "The anisotropy is for 0 K, and includes the dipolar energy. We haven't tested the orbital moments against measurements.", "An element's sites are numbered as they come in the structure.", "The remaining notes are on the crystal's structure and ground state.", "r²SCAN can give a metal moments that are too large, or that the real one lacks, and can choose the wrong order."], "structure": {"cell": {"a": 4.296, "c": 21.219}, "sites": [["Ta", "3a", 0, 0, 0], ["V", "3b", 0, 0, 0.5], ["V", "6c", 0, 0, 0.242], ["Ru", "6c", 0, 0, 0.1224], ["Ru", "6c", 0, 0, 0.3746]], "relaxed_in": "r²SCAN", "starting_structure": "a calculated one from the Alexandria database"}, "values": {"anisotropy_constant_MJ_per_m3": -0.11, "anisotropy_energy_meV_per_magnetic_atom": -0.026, "easy_plane_at_right_angles_to": "c", "direction_is_clear_of_the_k_point_error": true, "field_that_turns_it_out_of_the_plane_T": 0.84, "spin_magnetisation_T": 0.33, "orbital_moments_μB": {"spins along c": {"Ta": -0.002, "V1": -0.006, "V2": -0.005, "Ru1": 0.009, "Ru2": 0.005}, "spins along a": {"Ta": -0.006, "V1": -0.01, "V2": -0.007, "Ru1": 0.013, "Ru2": 0.008}}}, "ground_state": {"method": "r²SCAN", "program": "dft", "energy_above_hull_meV_per_atom": 57, "magnetic_order": "ferromagnetic"}, "notes_on_the_results": {"notes": ["Spin–orbit coupling is added to the collinear state by second variation. In r²SCAN the spin moments within atomic spheres are V1 1.28, V2 0.96, Ru1 −0.15, Ru2 −0.04 μB.", "The spins lie in the plane at right angles to c. Along c they cost 0.0260 meV per magnetic atom more, so K = −0.110 MJ/m³, to within about 0.021 from the k-points and how they are summed.", "In meV per magnetic atom, the energy along a less that along c is made of −0.0185 from spin–orbit coupling in second variation with smearing, −0.0051 from removing the smearing and −0.0024 from the dipolar fields between the atoms (without a sample's shape). Half the change in each element's spin–orbit energy is Ta +0.0107, V −0.0059, Ru −0.0243. That splits what two elements cause together equally between them, and would add up to the first part if second order were exact.", "Orbital moments are means over a site's atoms, projected on orthogonalised (Löwdin) atomic orbitals, in second variation, and positive where parallel to the atom's spin.", "As a magnet it has no easy axis, and so no magnetic hardness.", "The dipolar part is summed over the spin density of the run without spin–orbit coupling. It leaves out each atom's field on itself, taking an atom to be all the points that lie nearest to it.", "In its projected form, r²SCAN sees the spin density only along the direction that is being tested, so a tilt of the spins away from that direction has no exchange field.", "The finest k-mesh has 3,136 points. The directions' energies are summed on it by tetrahedra, which have no smearing but converge more slowly with the k-mesh. The density, the spin and orbital moments and the elements' shares have a Gaussian smearing of 0.1 eV. The PAW data and the cutoff, of 495 eV, are the defaults of the DFT code."]}, "run_times": {"this_property": ["r²SCAN single point (8 atoms, 392 k-points, spin-polarised): 19 s on 4 vCPUs (Intel Xeon).", "NumPy and SciPy, dipolar sum over the spin density: 4 s on 4 vCPUs (Intel Xeon).", "r²SCAN single point with force-theorem magnetic anisotropy, continued from the converged state, 2 runs (8 atoms, 392 k-points, spin-polarised): 38 s and 2.0 min (3,136-point k-mesh for the non-self-consistent bands) on 4 vCPUs (Intel Xeon).", "Together these used 12 vCPU-minutes."]}}